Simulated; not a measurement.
{"formula": "ScNi6Sn6", "space_group": "P6/mmm", "property": "electric field gradients and quadrupole couplings", "method": {"name": "r²SCAN", "program": "our DFT code", "known_error": "In our tests on 74 crystals, 83 quadrupole couplings of various elements lay typically 10% from the measured ones, and within 25% four times in five, though small ones can be far off."}, "notes": ["The gradients are for atoms at rest. Vzz is the tensor's principal value of largest size. A coupling is the size of eQVzz/h, for the isotope's tabulated quadrupole moment Q (Stone, IAEA, INDC(NDS)-0833, 2021). A site's number counts its element's sites in the structure's order.", "Spin–orbit coupling is left out, which can move the gradients at and beside Sn. In our tests it moved some heavy elements' by next to nothing, and Bi's in Bi₂Se₃ by over half.", "The gradient at Ni is less sure than the known error says. In our repeats of gradients over 0.3 × 10²¹ V/m² that passed our other checks, our DFT code's and VASP's sizes differed by over a quarter at 17 of 48 sites of Ni and 12 of 44 of Ir, against 4% of all others.", "The remaining notes are on the crystal's structure and ground state.", "r²SCAN puts grey tin, the reference for Sn, about 0.1 eV per atom too far below white tin, the metal (against the real difference in Mehl et al., arXiv:2010.07168). So a metal's formation energy can be about 0.1 eV too high for each Sn atom, as our fit to measured intermetallics also finds, with a wide scatter. That changes its energy above the hull only where elemental Sn is a competing phase."], "caution": "Some of these results are doubtful; see the notes after them.", "structure": {"cell": {"a": 5.358, "c": 8.477}, "sites": [["Sc", "1a", 0, 0, 0], ["Ni", "6i", 0.5, 0, 0.2475], ["Sn", "2c", "1/3", "2/3", 0], ["Sn", "2d", "1/3", "2/3", 0.5], ["Sn", "2e", 0, 0, 0.3312]], "relaxed_in": "r²SCAN", "starting_structure": "a guess, made by putting other elements into another crystal's structure, and relaxing or resizing it with learned potentials"}, "values": {"sites": {"Sc": {"Vzz_1e21_V_per_m2": -2.29, "asymmetry": 0.0, "Vzz_axis": "along c (towards a neighbouring Sn)", "isotope": "45Sc", "quadrupole_coupling_size_MHz": 12.2, "highest_NQR_line_MHz": 2.61}, "Ni": {"Vzz_1e21_V_per_m2": -1.89, "asymmetry": 0.85, "isotope": "61Ni", "quadrupole_coupling_size_MHz": 7.4, "highest_NQR_line_MHz": 4.12}, "Sn1": {"Vzz_1e21_V_per_m2": -14.8, "asymmetry": 0.0}, "Sn2": {"Vzz_1e21_V_per_m2": -18.9, "asymmetry": 0.0}, "Sn3": {"Vzz_1e21_V_per_m2": -11.0, "asymmetry": 0.0}}}, "ground_state": {"method": "r²SCAN", "program": "our DFT code", "energy_above_hull_meV_per_atom": 69, "magnetic_order": "none"}, "notes_on_the_results": {"notes": ["At Ni, Sn1, Sn2 and Sn3, a coarser mesh of k-points may change the gradient by up to a quarter, or by 0.04 × 10²¹ V/m² where it is small.", "Where the asymmetry is near 1, Vzz's sign and axis say little."]}, "run_times": {"this_property": ["Our DFT code, r²SCAN single point with electric field gradients (13 atoms, 1,152 k-points): 7 s on 16 vCPUs (AMD EPYC).", "Our DFT code, r²SCAN single point with electric field gradients (13 atoms, 486 k-points): 37 s on 4 vCPUs (Intel Xeon).", "Together these used 4.3 vCPU-minutes."]}}